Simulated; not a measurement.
{"defect": "a dangling bond on O, backed by two Hf", "passivant": "H", "place": "1.2 Å into the amorphous HfO₂ from interface 2, monolayer WSe₂ over amorphous HfO₂", "stack": "amorphous HfO₂ on monolayer WSe₂", "series": ["H on the dangling bonds in a stack of amorphous HfO₂ on monolayer WSe₂"], "model": "The clean cell has 210 atoms and is 13.2 × 11.4 Å in the plane. It repeats 6 Å of monolayer WSe₂ and 14 Å of amorphous HfO₂, with no vacuum. The periodic stack alternates unstrained monolayer WSe₂ with amorphous HfO₂, whose outermost O atoms are 12 Å apart, across van der Waals gaps. Two Se atoms have weak bonds, of 3.2 and 3.3 Å, to exposed Hf. The oxide's faces have 2.7 hydroxyl groups per nm². The oxide was melted and quenched alone, between flat walls, on the learned potential NEP89, and then annealed on the learned potential PET-MAD, while a restraint kept the film from polarising along the normal. This one was chosen from 8 that r²SCAN+rVV10 relaxed, by their energies, gaps, built-in fields and odd coordinations. r²SCAN+rVV10 aged it by keeping whichever of 126 local disturbances lowered it, and relaxed its atoms and its period. It is one model of many possible local structures.", "method": "Plane-wave PAW DFT in our DFT code, with waves that fade out about a cutoff of 510 eV and end at 561, the one k-point (¼, ¼, ¼) and 0.01 eV of Gaussian smearing. The meta-GGA r²SCAN and the screened hybrid HSE06 each relaxed all the atoms, at a fixed lattice. In this stack r²SCAN has rVV10 and HSE06 has D3(BJ), and the others have no dispersion. In the model that corrects for periodic images, the sheet has its bulk crystal's permittivities over one layer's spacing, and a further 0.6 Å of vacuum, with smoothed edges, parts it from the insulator on each side. That width was fitted to the far atoms' potentials in 58 charged states of such stacks with glasses, and in five with h-BN. The learned potential PET-MAD, which knows no charge, relaxed 9 starts of the bare defect and 13 with the passivant, and proposed their forms. Rough neutral single points, and then the relaxed states' orbitals, suggested which charges could be stable with the Fermi level between about -1.6 and 3.3 eV on HSE06's scale below. No charge past ±4 was tried, nor past ±2 in a cell that differs from the clean one only by an O atom or an added H. r²SCAN relaxed the likeliest forms, and any that were built by rule, with the charge +1, 0 or −1 when bare and 0 with the passivant. In each charge that the passivated one held, it also relaxed any new form among the lowest two that another learned potential found from those forms and 32 or more distortions. HSE06 relaxed the lowest of them, and further starts. Each charge's lowest state was then solved again with a free spin and a search for lower electronic states. A charge counts only if it stays at the defect, and its periodic images are removed by this study's own solution of Komsa and Pasquarello's model for layered dielectrics. The single points are only of the charges that HSE06 holds. So small a cell can't show a shallow level. A layer's band edges are calculated apart, in the same functional on a k-mesh, and lined up by the potential at its inner atoms. They are the bulk material's, and lack a thin layer's confinement, though a monolayer's are those of the lone sheet. A crystal's have r²SCAN's shift from spin–orbit coupling, which nothing else has, and a glass's lie in the tails of its bands. No energy has vibrations or temperature.", "known_errors": "Against 10 measured activation energies of H₂'s reaction with dangling bonds and of the H's loss, with zero-point terms, HSE06 was 0.35 eV off on average (16% of their size). That missed our marks, but beat predicting no change between like cases. The others' mean misses were: HISS 0.36 eV (17%), r²SCAN 0.39 eV (18%). At the Si and Ge of a channel, its barriers counted from H₂ in the gas were on average 0.33 eV too low (21%), and its energies to free an H atom 0.48 eV too high (18%). Some of the measured barriers count from H₂ dissolved in the oxide, which could move that first error by 0.1 eV (6%) either way. Those are all in Si, SiGe, SiC or SiO₂, and no other material's, passivant's or step's energy was checked. r²SCAN's anharmonic X–H stretches were on average 2.6% from 12 measured ones, some of them on free surfaces. That failed our check, as it did no better between like cases than predicting no change. Against 10 measured levels of dangling bonds at Si and SiC under SiO₂, HSE06 was 0.58 eV off on average (28% of the gap). That failed our check, as it did no better between like cases than predicting no change. On Si its +1/0 levels were on average 0.31 eV too low (28%), and its 0/−1 levels 0.13 eV too high (12%). On SiC those of a C adatom over a second-layer C, which may not be the measured centre, were 2.01 eV too high (62%). Against 46 measured levels of main-group defects in bulk crystals, placed in the middle of such stacks' channels, HSE06 gave a value for 43, and was 0.13 eV off on average (7% of the gap). That missed our marks, but beat predicting no change between like cases. Against 24 measured levels of transition metals placed likewise, HSE06 was 0.18 eV off on average (13% of the gap). That passed our check. Against 9 measured levels in insulators, which are less surely assigned, HSE06 gave a value for 7, and was 0.54 eV off on average (8% of the insulator's calculated gap), mostly too low. That missed our marks, but beat predicting no change between like cases. Against 36 measured valence offsets at insulators, HSE06 was 0.73 eV off on average (36% of their size), mostly too low. That missed our marks, but beat predicting no change between like cases. HSE06's isotropic hyperfine couplings were a median of 22% from 9 measured ones. That missed our marks, but beat predicting no change between like cases. A 4×4 k-mesh moved r²SCAN's formation energies of seven defects by up to 0.03 eV (about 1%) in a stack on Si that is 12 Å wide, and a Si vacancy's by 0.18 eV (about 5%) in one of 11 Å. The search for forms had one round unless the method says two, and it can miss a lower one, above all in a glass. After one round, a harder search put some charge over 0.1 eV lower in r²SCAN in 18 of 70 random defects, by 0.55 eV on average (19% of those formation energies) and up to 1.3. After two, a third round did so in 8 of 50 others, by 0.47 eV on average (23% of those formation energies) and up to 1.0. A state with fewer than two unpaired electrons had our DFT code's light search for lower electronic states, and its standard one lowered none of 180 such states. In 139 defects, VASP's r²SCAN levels on the same structures differed by 0.02 eV on average (0.8% of the first layer's HSE06 gap). In 73 cases drawn at random, a wider search from another seed found a passivated form over 0.1 eV lower in r²SCAN for 21, by up to 3.44 eV (74% of its binding energy). In 69 cases, VASP's r²SCAN binding energy on the same structures differed by 0.03 eV on average (0.5%).", "notes": ["The passivated site is the clean stack's own, which was built round this H.", "In each charge the search preferred forms in which the passivant stays as a cap on that atom. One with other bonds can be lower.", "The lone interstitial: In HSE06's charge +1 it brings the new bond O151–H211. In HSE06's charge −1 it brings the new bonds Hf71–H211, Hf72–H211 and Hf73–H211.", "Bare: The defect may have further levels in its own layer's wider gap, since a charge whose orbital lies in the bands of monolayer WSe₂ can't be kept on it here.", "Bare: At a level outside the gap of monolayer WSe₂, one of the two charges would in time give its carrier to those bands. It stays at the defect here, since this thin cell's gap is wider or its own atoms hold it.", "With the passivant: No other charge was run, as no form had an orbital at the defect that could take one in that range. This cell can't show a shallow level.", "With the passivant: The defect may have further levels in its own layer's wider gap, since a charge whose orbital lies in the bands of monolayer WSe₂ can't be kept on it here."], "conventions": "Edges, levels and orbitals count from each functional's own valence edge of monolayer WSe₂, where that layer comes nearest to the bare defect, though a lone interstitial inside that layer counts from the edge at its own place. A built-in field makes that edge vary with depth, which moves any energy that changes the charge. A binding energy is what it takes to remove the passivant, and a reaction energy is negative where passivation gives energy off. An energy at an edge or at mid-gap has the Fermi level there in monolayer WSe₂, and each defect in its lowest held charge. Atoms keep their numbers in the clean stack, added ones follow those, and z runs across the layers. Each near atom is at its periodic image nearest the defect, so a bond may cross the cell's edge. An IAO charge is an atom's charge in our DFT code's intrinsic atomic orbitals.", "band_edges_eV": {"HSE06": {"monolayer WSe₂": {"valence": 0.0, "conduction": 1.75}, "amorphous HfO₂": {"valence": -2.29, "conduction": 3.27}}, "HISS": {"monolayer WSe₂": {"valence": 0.0, "conduction": 1.82}, "amorphous HfO₂": {"valence": -2.81, "conduction": 3.55}}, "TASK": {"monolayer WSe₂": {"valence": 0.0, "conduction": 1.49}, "amorphous HfO₂": {"valence": -1.83, "conduction": 3.48}}, "r²SCAN": {"monolayer WSe₂": {"valence": 0.0, "conduction": 1.41}, "amorphous HfO₂": {"valence": -1.78, "conduction": 2.64}}}, "binding_energy_eV": {"against a free H atom": {"with both in charge 0": {"HSE06": 5.29, "HISS": 5.34}, "at the valence edge": {"HSE06": 4.6, "HISS": 4.7, "r²SCAN": 4.25}, "at mid-gap": {"HSE06": 3.72, "HISS": 3.79, "r²SCAN": 3.54}, "at the conduction edge": {"HSE06": 2.85, "HISS": 2.89, "r²SCAN": 2.84}}, "against interstitial H, as found at one place 5.3 Å into the amorphous HfO₂": {"at the valence edge, where HSE06 gives that the charge +1": {"HSE06": 1.56, "r²SCAN": 1.52}, "at mid-gap, where HSE06 gives that the charge +1": {"HSE06": 1.56, "r²SCAN": 1.52}, "at the conduction edge, where HSE06 gives that the charge −1": {"HSE06": 1.13, "r²SCAN": 1.27}}}, "reaction_energy_at_mid-gap_eV": {"exchanging atoms with H₂ molecules": {"HSE06": -1.46, "HISS": -1.53, "r²SCAN": -1.21}}, "effect on the gap of monolayer WSe₂": {"bare, it has the charge −1 across the gap, as a fixed charge or an ionised acceptor; with the passivant, it is neutral across the gap": ["HSE06", "HISS", "r²SCAN"]}, "lowest_held_charges_as_the_Fermi_level_rises_through_that_gap": {"bare": {"HSE06": ["−1"], "HISS": ["−1"], "TASK": ["−1"], "r²SCAN": ["−1"]}, "passivated": {"HSE06": ["0"], "HISS": ["0"], "r²SCAN": ["0"]}}, "charge_transition_levels_eV": {"bare": {"+1/0, which are never the lowest together in HSE06": {"HSE06": -0.01, "HISS": 0.03, "TASK": -0.47}, "+1/−1": {"HSE06": -0.35, "HISS": -0.31, "TASK": -0.76}, "0/−1, which are never the lowest together in HSE06": {"HSE06": -0.69, "HISS": -0.64, "TASK": -1.05}}, "passivated": "No deep level was found."}, "agreement_of_the_functionals": {"spread_of_the_binding_energy_at_mid-gap": "0.25 eV, or 7% of HSE06's binding energy", "all_give_the_reaction_with_the_elements_one_sign": true, "all_give_one_effect_on_the_gap": true}, "bare_at_mid-gap_in_HSE06": [{"charge": "−1", "net_spin_moment_mu_B": 0, "atoms": [{"atom": "O149", "bonds_angstrom": {"Hf56": 1.967, "Hf95": 1.978}, "bond_angles_degrees": [107.6], "iao_charge": -0.75, "iao_charge_in_the_clean_stack": -0.79}], "largest_move_of_a_host_atom_angstrom": {"within 5 Å": 0.33, "beyond": 0.19}, "included_correction_for_periodic_images_eV": 0.06}], "passivated_in_HSE06": [{"charge": "0", "net_spin_moment_mu_B": 0, "atoms": [{"atom": "O149", "bonds_angstrom": {"H209": 0.991, "Hf56": 2.085, "Hf95": 2.222}, "bond_angles_degrees": [105.7, 116.4, 125.0], "iao_charge": -0.79, "iao_charge_in_the_clean_stack": -0.79}, {"atom": "H209", "bonds_angstrom": {"O149": 0.991}, "iao_charge": 0.37, "iao_charge_in_the_clean_stack": 0.37}], "distances_across_the_defect_angstrom": {"O149–H209": 0.99}, "largest_move_of_a_host_atom_angstrom": {"within 5 Å": 0.01, "beyond": 0.01}, "included_correction_for_periodic_images_eV": 0.0, "near_atoms_angstrom": {"H209": [0.25, 0.41, 0.11], "O149": [-0.25, -0.41, -0.11], "O115": [1.4, 1.6, 0.12], "Hf56": [0.88, -2.02, -0.82], "Hf95": [-2.17, -0.49, -1.22], "O154": [2.6, -1.01, -0.14], "Se28": [-0.21, 0.79, 2.69], "O196": [-0.89, -1.9, -1.96], "O117": [-2.48, 1.46, -0.76], "O129": [1.34, -1.4, -2.64], "Hf78": [3.2, 0.93, -0.5], "H208": [-1.14, -3.22, 0.17], "O135": [0.16, 2.58, -2.24], "O146": [-0.23, -3.53, 0.08], "O119": [-3.06, -1.88, -0.19], "Se25": [1.44, -2.11, 2.64], "Hf83": [1.22, 3.43, -0.64], "O166": [-1.78, 0.09, -3.28], "Se14": [-1.83, -2.1, 2.68]}}], "hydrogen's_vibrations_in_r²SCAN": {"charge": "0", "stretches_with_only_that_bond's_atoms_moving_per_cm": [{"bond": "O149–H209", "length_angstrom": 0.998, "with_H": {"harmonic": 3046, "anharmonic_fundamental": 2602}, "with_D": {"harmonic": 2218, "anharmonic_fundamental": 1992}}], "harmonic_modes_of_its_H_with_all_other_atoms_held_per_cm": [844, 1047, 2958], "their_zero_point_energy_eV": {"H": 0.301, "D": 0.213}}, "run_times": ["r²SCAN relaxation in our DFT code, 33 runs (209 to 211 atoms): 117 to 2,957 s each on 16 vCPUs (AMD EPYC, AMD EPYC 9755, Intel Xeon, Intel Xeon 6975P-C).", "search of the defect's forms with the learned potential PET-MAD, 4 runs (209 to 211 atoms): 136 to 342 s each on 16 vCPUs (AMD EPYC).", "r²SCAN single point with a search for lower states in our DFT code, 6 runs (209 to 211 atoms): 213 to 1,013 s each on 32 vCPUs (AMD EPYC, AMD EPYC 9755, Intel Xeon).", "r²SCAN rough single points on the proposed forms in our DFT code, 7 runs (209 to 211 atoms): 121 to 481 s each on 16 vCPUs (AMD EPYC 9755, AMD EPYC 9R45, Intel Xeon, Intel Xeon 6975P-C, Intel Xeon Platinum 8259CL, Intel Xeon Platinum 8488C).", "HSE06 relaxation in our DFT code (210 atoms): 37 s on one H200.", "HSE06 single point with a search for lower states in our DFT code (210 atoms): 66 s on one H200.", "HSE06 relaxation in our DFT code, 7 runs (209 to 211 atoms): 468 to 2,408 s each on 32 vCPUs (AMD EPYC, AMD EPYC 9755, Intel Xeon).", "HSE06 relaxation in our DFT code (209 atoms): 48 s on one H100.", "HSE06 single point with a search for lower states in our DFT code, 4 runs (209 to 210 atoms): 66 to 76 s each on one H100.", "HISS single point with a search for lower states in our DFT code, 4 runs (209 to 210 atoms): 90 to 130 s each on one H100.", "HISS single point with a search for lower states in our DFT code (210 atoms): 122 s on one H200.", "TASK single point with a search for lower states in our DFT code, 3 runs (209 atoms): 23 to 35 s each on one H100.", "TASK single point with a search for lower states in our DFT code (210 atoms): 364 s on 32 vCPUs (AMD EPYC).", "relaxations with a learned potential, and not DFT, 7 runs (210 to 211 atoms): 7 to 16 s each on one shared H100.", "r²SCAN displacements of hydrogen in our DFT code (210 atoms): 1,924 s on 16 vCPUs (AMD EPYC 9755).", "HSE06 single point with a search for lower states in our DFT code, 3 runs (211 atoms): 2,539 to 3,563 s each on 32 vCPUs (Intel Xeon)."]}